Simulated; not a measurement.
{"formula": "Sr2Ni3PtSb4", "space_group": "P-4m2", "property": "orbital make-up of the electronic states", "method": {"name": "r²SCAN, with Löwdin's projections of the states", "program": "our DFT code", "known_error": "In our tests on 61 crystals, our DFT code and VASP agreed within 0.05 eV on a centre and 1 point on a share nine times in ten, but another choice of orbitals often changes a share by 10 to 60% of itself, and typically moves a centre by 0.1 eV, or by 0.3 for an early metal's d and 0.7 for a metal's p."}, "notes": ["Our DFT code projects the states on free atoms' orbitals, made orthogonal by Löwdin's method, and our own script averages over energy, so counts and shares are approximate.", "A shell's centre is the mean energy of the middle 80% of its filled states, over all its element's atoms, and its marks are the means around their 10% and 90% points. Its count includes its share of the bonds, so a formally empty shell has one too.", "Energies are from the Fermi level, and states are counted down to −12 eV, or −17 for Sb 5s and Sb 5p. A shell may have gaps between its marks, so its centre is a mean and needn't be a level. Weight in a distant band can pull a mark far out, and the centre too.", "Densities of states are of both spins, and are converged to about 5%, except beside narrow peaks and in dips. Those at the Fermi level are averaged over about 0.1 eV, so beside a steep edge they take in its tail.", "The rest of the states lies in shells that aren't named, such as most elements' outer s, or in no orbital, as between the atoms. Most metals' empty p shells aren't projected on, so their neighbours' counts and shares take in part of that weight.", "The empty d shell of Sr is projected on for the shares, and not for the counts.", "The d shell of Sr is wide enough to take in part of the neighbours' states, so its weight at the Fermi level can be too high.", "These states are calculated without spin–orbit coupling, which would split Pt 5d and Sb 5p."], "values": {"filled_shells": {"Ni 3d": {"electrons_per_atom": 9.0, "centre_eV": -1.77, "lower_mark_eV": -3.2, "upper_mark_eV": -0.7}, "Pt 5d": {"electrons_per_atom": 9.2, "centre_eV": -3.49, "lower_mark_eV": -5.0, "upper_mark_eV": -1.5}, "Sb 5s": {"electrons_per_atom": 1.7, "centre_eV": -9.89, "lower_mark_eV": -11.5, "upper_mark_eV": -4.6}, "Sb 5p": {"electrons_per_atom": 3.8, "centre_eV": -3.58, "lower_mark_eV": -5.9, "upper_mark_eV": -0.8}}, "states_at_the_fermi_level_per_eV_per_atom": 0.55, "mean_states_per_eV_per_atom_in_ranges_from_the_fermi_level": {"−1.5 to 0 eV": 0.95, "−0.3 to 0 eV": 0.62, "0 to 0.3 eV": 0.45, "0 to 1.5 eV": 0.36}, "shares_at_the_fermi_level_percent": {"Ni 3d": 37, "Sb 5p": 30, "Sr 4d": 13, "Pt 5d": 8, "Sb 5s": 5, "the rest": 7}, "states_at_the_fermi_level_per_eV_per_atom_of_its_element": {"Sr 4d": 0.36, "Ni 3d": 0.68, "Pt 5d": 0.43, "Sb 5s": 0.063, "Sb 5p": 0.42}}, "structure": {"cell": {"a": 4.549, "c": 10.277}, "sites": [["Sr", "2g", 0, 0.5, 0.244], ["Ni", "1a", 0, 0, 0], ["Ni", "2g", 0, 0.5, 0.6183], ["Pt", "1b", 0.5, 0.5, 0], ["Sb", "1c", 0.5, 0.5, 0.5], ["Sb", "1d", 0, 0, 0.5], ["Sb", "2g", 0, 0.5, 0.8665]], "relaxed_in": "r²SCAN", "starting_structure": "a calculated one from the Alexandria database"}, "ground_state": {"method": "r²SCAN", "program": "our DFT code", "energy_above_hull_meV_per_atom": 27, "magnetic_order": "none"}, "notes_on_the_results": {"notes": ["Within 1.5 eV of the Fermi level the density of states, per eV and atom and averaged over about 0.1 eV, is highest (1.82) at −1.40 eV. It stays above half of that from −2.28 to −1.07 eV, which reaches beyond those 1.5 eV. Within 1.5 eV of the Fermi level it is lowest (0.22) at the upper end of that range."]}, "run_times": {"this_property": ["Our DFT code, r²SCAN single point with density of states, 2 runs (10 atoms, 256 k-points, 1,575-point k-mesh for the density of states): 37 to 40 s each on 16 vCPUs (AMD EPYC).", "Of these, the runs added for the analysis of the shells (methods run: r²SCAN) used 11 vCPU-minutes.", "Of these, the runs added for the analysis of the Fermi level (methods run: r²SCAN) used 9.9 vCPU-minutes.", "A calculation may also rest on runs that weren't added for it."]}}